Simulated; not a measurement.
{"formula": "AlTi4N3", "space_group": "P6_3/mmc", "property": "the elastic constants, and the bulk, shear and Young's moduli", "method": {"name": "small strains, starting from the crystal as relaxed in AM05", "program": "VASP 6.6.1", "run_in": "AM05", "as_run": ["VASP strained the relaxed crystal, in AM05."], "in_general": "The cell is strained slightly along each independent direction, its atoms are relaxed, and the elastic constants are read from the stresses, in the ground state's own method and magnetic order. The moduli are Hill's means for a dense polycrystal at 0 K. They say how a perfect crystal gives at first, and nothing of when it yields or breaks. Our DFT code, VASP or ABINIT gives the forces and stresses, and our own scripts fit the constants to them. Outside our DFT code they also relax the atoms, and they correct VASP's stress for its cutoff."}, "notes": ["VASP strained the relaxed crystal, in AM05."], "structure": {"cell": {"a": 2.958, "c": 23.274}, "sites": [["Al", "2c", "1/3", "2/3", 0.25], ["Ti", "4e", 0, 0, 0.1539], ["Ti", "4f", "1/3", "2/3", 0.0538], ["N", "2a", 0, 0, 0], ["N", "4f", "1/3", "2/3", 0.6053]], "relaxed_in": "AM05", "starting_structure": "a measured one from the Crystallography Open Database"}, "values": {"bulk_modulus_in_GPa": 213, "shear_modulus_in_GPa": 162, "Young's_modulus_in_GPa": 389}, "notes_on_the_results": {"notes": ["Elastic constants in GPa (atoms relaxed under strains of about 2%, x along a and y in the plane of a and b): C₁₁ = 435, C₁₂ = 110, C₁₃ = 109, C₃₃ = 388, C₄₄ = 171.", "A polycrystal, by Hill's mean: bulk modulus 213 GPa, shear modulus 162 GPa, Young's modulus 389 GPa, Poisson's ratio 0.20."]}, "run_times": {"this_calculation": ["The learned potential PET-OMat, finite-difference Hessian to precondition DFT's relaxation, 4 runs (16 atoms): 13 to 14 s each on 4 vCPUs (AMD EPYC), summing to 53 s.", "VASP, AM05 relaxation in a fixed cell for the elastic constants, 4 runs (16 atoms, 1,083 k-points, 3 steps): 7.5 to 18 min each on 32 vCPUs, summing to 51 min.", "Together these used 27 vCPU-hours."]}}